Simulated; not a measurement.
{"formula": "Cs2SiOSe2", "space_group": "C2/m", "property": "band gap", "method": {"name": "HSE06, without phonons or spin–orbit coupling, but for the values that name the coupling", "program": "dft", "known_error": "In our tests on 150 semiconductors to which it gave 1 to 4 eV, HSE06 missed the measured gap by 0.3 eV on average, and was up to about 1 eV too narrow in ionic ones."}, "values": {"band_gap_eV": 3.87, "gap_type": "direct", "valence_top_at": "Γ", "conduction_bottom_at": "Γ", "least_direct_gap_eV": 3.87, "band_gap_with_spin_orbit_eV": 3.83}, "structure": {"cell": {"a": 14.35, "b": 7.148, "c": 10.098, "beta": 130.94}, "sites": [["Cs", "4i", 0.0656, 0, 0.3138], ["Cs", "4i", 0.2862, 0, 0.1893], ["Si", "4i", 0.4037, 0, 0.8479], ["O", "4g", 0, 0.3332, 0], ["Se", "4i", 0.2197, 0, 0.7732], ["Se", "4i", 0.3989, 0, 0.6242]], "relaxed_in": "r²SCAN+rVV10", "starting_structure": "a calculated one from the Open Quantum Materials Database"}, "ground_state": {"method": "r²SCAN+rVV10", "program": "dft", "energy_above_hull_meV_per_atom": 70, "band_gap_eV": 3.32, "magnetic_order": "none"}, "notes_on_the_results": {"notes": ["The gap with spin–orbit coupling is HSE06's, less the 0.04 eV that the coupling takes from the gap in r²SCAN on this structure."]}, "run_times": {"this_property": ["HSE06 single point with band energies (12 atoms, 18 k-points, bands at 4 k-points): 13 s on 16 vCPUs (Intel Xeon).", "r²SCAN single point, 2 runs (12 atoms): 9 s (36 k-points) and 28 s (108 k-points) on 4 vCPUs (Intel Xeon).", "r²SCAN single point with band energies (12 atoms, 36 k-points, bands at 61 k-points): 16 s on 16 vCPUs (Intel Xeon).", "r²SCAN single point with band energies (12 atoms, 36 k-points, bands at 10 k-points): 15 s on 4 vCPUs (Intel Xeon).", "r²SCAN+SOC single point with band energies (12 atoms, 36 k-points, with a search for the band edges over many further k-points): 28 s on 16 vCPUs (Intel Xeon).", "Together these used 19 vCPU-minutes.", "Of these, the runs added for a study of the band edges with spin–orbit coupling (methods run: r²SCAN, r²SCAN+SOC) used 15 vCPU-minutes.", "A calculation may also rest on runs that weren't added for it."]}}